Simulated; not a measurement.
{"formula": "CaWN3", "space_group": "C2/m", "property": "spin–orbit splittings at the band edges", "method": {"name": "r²SCAN with spin–orbit coupling", "program": "dft", "known_error": "In our tests on 11 semiconductors with no atom heavier than tellurium, r²SCAN's split-off energies were typically 5% under the measured ones (in Carrier and Wei, arXiv:cond-mat/0403409), while its gaps are usually too narrow, and its spin splittings have had only one test against measurement (Sakano et al., arXiv:1205.3005)."}, "notes": ["The bands, and so the gap, were made self-consistent with spin–orbit coupling, with no atom moved.", "The crystal has an inversion, which with time reversal keeps every level twofold, so no band's spins are split.", "Coordinates of k are in the reciprocal axes of the conventional cell."], "values": {"r²SCAN_gap_without_the_coupling_eV": 0.85, "r²SCAN_gap_with_the_coupling_eV": 0.84, "valence_top_at": "near k = (1, 0.42, 0)", "conduction_bottom_at": "zone-boundary point k = (1, 0, 0)", "valence_spin_splitting_meV": 0, "valence_spin_splitting_coefficient_α_eV_Å": 0, "conduction_spin_splitting_meV": 0, "conduction_spin_splitting_coefficient_α_eV_Å": 0}, "structure": {"cell": {"a": 14.426, "b": 3.618, "c": 5.778, "beta": 106.27}, "sites": [["Ca", "4i", 0.0897, 0, 0.291], ["W", "4i", 0.343, 0, 0.1253], ["N", "4i", 0.1918, 0, 0.0214], ["N", "4i", 0.3703, 0, 0.4443], ["N", "4i", 0.4656, 0, 0.0564]], "relaxed_in": "r²SCAN", "starting_structure": "a calculated one from the Materials Project"}, "ground_state": {"method": "r²SCAN", "program": "dft", "energy_above_hull_meV_per_atom": 103, "magnetic_order": "none"}, "notes_on_the_results": {"notes": ["Without the coupling, neither edge is a threefold level that lies clear of the other bands, so no split-off energy is given.", "The remaining notes are on the crystal's structure and ground state.", "Another structure of this formula, one built by analogy with a form of SrWN₃, in space group P1, lies 15 meV per atom below the crystal.", "At its size, the gap in r²SCAN is typically 20 to 40% too narrow, by our tests, and can be under half the real one."]}, "run_times": {"this_property": ["r²SCAN+SOC single point with band energies (10 atoms, 135 k-points, with a search for the band edges over many further k-points): 11 s on 16 vCPUs (AMD EPYC)."]}}